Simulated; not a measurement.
{"formula": "PbCrF5", "space_group": "C2/c", "property": "orbital make-up of the electronic states", "method": {"name": "r²SCAN+U (U = 1 eV on Cr), with Löwdin's projections of the states", "program": "our DFT code", "known_error": "In our tests on eleven compounds of Cr to Ni, VASP's U, which acts on other orbitals than our DFT code's, gave the d states 1 to 9 points more of the valence edge, in one made the lowest empty state another band's, and moved the d states' centre up by up to 0.4 eV and the anion's p down by up to 0.6 in the five where those were compared, while another choice of orbitals often changes a share by 10 to 60% of itself."}, "notes": ["Our DFT code projects the states on free atoms' orbitals, made orthogonal by Löwdin's method, and our own script averages over energy, so counts and shares are approximate.", "A shell's centre is the mean energy of the middle 80% of its filled states, over all its element's atoms, and its marks are the means around their 10% and 90% points. Its count includes its share of the bonds, so a formally empty shell has one too.", "What a shell has below the lowest energy that is counted, as in the 2s bands of N, O and F, is left out, so its count can be short.", "Energies are from the valence-band top, and states are counted down to −12 eV, or −17 for Pb 6s. A shell may have gaps between its marks, so its centre is a mean and needn't be a level. Weight in a distant band can pull a mark far out, and the centre too.", "The U lowers the filled states of the shell that it acts on and raises the empty ones, so these figures depend on its size.", "The shares of the highest filled and the lowest empty state are means over any states that are degenerate with them. Those within 0.3 eV can differ, since a flatter band nearby can outweigh that state.", "The rest of the states lies in shells that aren't named, such as most elements' outer s, or in no orbital, as between the atoms. Most metals' empty p shells aren't projected on, so their neighbours' counts and shares take in part of that weight.", "These states are calculated without spin–orbit coupling, which would split Pb 6p.", "The remaining notes are on the crystal's structure and ground state.", "In our tests on five chlorides and bromides, the gap in r²SCAN with a U was up to 1.5 eV too narrow. We have tested no fluoride, whose gap may be several eV too narrow.", "r²SCAN+U can choose the wrong magnetic order, or give one to a crystal that really has none."], "caution": "The crystal's structure or ground state is in some doubt; see the notes after the results.", "structure": {"cell": {"a": 8.626, "b": 6.837, "c": 7.674, "beta": 108.59}, "sites": [["Pb", "4e", 0, 0.4674, 0.25], ["Cr", "4a", 0, 0, 0], ["F", "4e", 0, 0.0589, 0.25], ["F", "8f", -0.0415, 0.2732, 0.9446], ["F", "8f", 0.2259, -0.0503, 0.5756]], "relaxed_in": "r²SCAN+U (U = 1 eV on Cr)", "starting_structure": "a calculated one from the Alexandria database"}, "values": {"filled_shells": {"Pb 6s": {"electrons_per_atom": 1.9, "centre_eV": -5.0, "lower_mark_eV": -7.3, "upper_mark_eV": -1.3}, "Pb 6p": {"electrons_per_atom": 0.6, "centre_eV": -4.36, "lower_mark_eV": -5.4, "upper_mark_eV": -2.0}, "Cr 3d": {"electrons_per_atom": 3.8, "centre_eV": -2.19, "lower_mark_eV": -5.2, "upper_mark_eV": -0.2}, "F 2p": {"electrons_per_atom": 5.6, "centre_eV": -3.68, "lower_mark_eV": -5.5, "upper_mark_eV": -2.1}}, "shares_within_0.3_eV_of_the_valence_band_top_percent": {"Cr 3d": 63, "F 2p": 32, "Pb 6s": 1, "Pb 6p": 1, "the rest": 3}, "shares_within_0.3_eV_of_the_conduction_band_bottom_percent": {"Cr 3d": 78, "F 2p": 11, "Pb 6p": 2, "the rest": 9}, "shares_of_the_highest_filled_state_percent": {"Cr 3d": 57, "F 2p": 36, "Pb 6s": 3, "the rest": 3}, "shares_of_the_lowest_empty_state_percent": {"Cr 3d": 79, "F 2p": 9, "Pb 6p": 3, "the rest": 9}}, "ground_state": {"method": "r²SCAN+U", "program": "our DFT code", "energy_above_hull_meV_per_atom": 40, "magnetic_order": "antiferromagnetic"}, "notes_on_the_results": {"notes": ["The remaining notes are on the crystal's structure and ground state.", "The crystal's relaxation moved far from the starting structure."]}, "run_times": {"this_property": ["Our DFT code, r²SCAN+U single point with density of states (28 atoms, 60 k-points, 528-point k-mesh for the density of states, spin-polarised): 4.8 min on 16 vCPUs (Intel Xeon)."]}}